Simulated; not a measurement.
{"formula": "Ba2RhPd", "space_group": "P2_1/m", "property": "orbital make-up of the electronic states", "method": {"name": "r²SCAN, with Löwdin's projections of the states", "program": "our DFT code", "known_error": "In our tests on 61 crystals, our DFT code and VASP agreed within 0.05 eV on a centre and 1 point on a share nine times in ten, but another choice of orbitals often changes a share by 10 to 60% of itself, and typically moves a centre by 0.1 eV, or by 0.3 for an early metal's d and 0.7 for a metal's p."}, "notes": ["Our DFT code projects the states on free atoms' orbitals, made orthogonal by Löwdin's method, and our own script averages over energy, so counts and shares are approximate.", "A shell's centre is the mean energy of the middle 80% of its filled states, over all its element's atoms, and its marks are the means around their 10% and 90% points. Its count includes its share of the bonds, so a formally empty shell has one too.", "Energies are from the Fermi level, and states are counted down to −12 eV, or −17 for Ba 5p. A shell may have gaps between its marks, so its centre is a mean and needn't be a level. Weight in a distant band can pull a mark far out, and the centre too.", "Densities of states are of both spins, and are converged to about 5%, except beside narrow peaks and in dips. Those at the Fermi level are averaged over about 0.1 eV, so beside a steep edge they take in its tail.", "The rest of the states lies in shells that aren't named, such as most elements' outer s, or in no orbital, as between the atoms. Most metals' empty p shells aren't projected on, so their neighbours' counts and shares take in part of that weight.", "The empty d shell of Ba is projected on for the shares, and not for the counts.", "The d shell of Ba is wide enough to take in part of the neighbours' states, so its weight at the Fermi level can be too high.", "These states are calculated without spin–orbit coupling, which would split Ba 5p."], "structure": {"cell": {"a": 5.738, "b": 4.949, "c": 8.842, "beta": 101.53}, "sites": [["Ba", "2e", 0.2181, 0.25, 0.4335], ["Ba", "2e", 0.719, 0.25, 0.921], ["Rh", "2e", 0.2049, 0.25, 0.7642], ["Pd", "2e", 0.682, 0.25, 0.271]], "relaxed_in": "r²SCAN", "starting_structure": "a calculated one from the Alexandria database"}, "values": {"filled_shells": {"Ba 5p": {"electrons_per_atom": 6.0, "centre_eV": -13.93, "lower_mark_eV": -14.3, "upper_mark_eV": -13.6}, "Rh 4d": {"electrons_per_atom": 8.8, "centre_eV": -1.65, "lower_mark_eV": -3.3, "upper_mark_eV": -0.8}, "Pd 4d": {"electrons_per_atom": 9.5, "centre_eV": -2.85, "lower_mark_eV": -3.7, "upper_mark_eV": -1.5}}, "states_at_the_fermi_level_per_eV_per_atom": 0.62, "mean_states_per_eV_per_atom_in_ranges_from_the_fermi_level": {"−1.5 to 0 eV": 1.06, "−0.3 to 0 eV": 0.55, "0 to 0.3 eV": 0.67, "0 to 1.5 eV": 0.81}, "shares_at_the_fermi_level_percent": {"Ba 5d": 35, "Rh 4d": 28, "Pd 4d": 12, "the rest": 25}, "states_at_the_fermi_level_per_eV_per_atom_of_its_element": {"Ba 5d": 0.43, "Rh 4d": 0.69, "Pd 4d": 0.29}}, "ground_state": {"method": "r²SCAN", "program": "our DFT code", "energy_above_hull_meV_per_atom": 66, "magnetic_order": "none"}, "notes_on_the_results": {"notes": ["Within 1.5 eV of the Fermi level the density of states, per eV and atom and averaged over about 0.1 eV, is highest (3.09) at the lower end of that range. Within 1.5 eV of the Fermi level it is lowest (0.33) at −0.40 eV."]}, "run_times": {"this_property": ["Our DFT code, r²SCAN single point with density of states, 2 runs (8 atoms, 196 k-points, 1,248-point k-mesh for the density of states): 26 to 38 s each on 16 vCPUs (AMD EPYC).", "Of these, the runs added for the analysis of the shells (methods run: r²SCAN) used 10 vCPU-minutes.", "Of these, the runs added for the analysis of the Fermi level (methods run: r²SCAN) used 6.9 vCPU-minutes.", "A calculation may also rest on runs that weren't added for it."]}}